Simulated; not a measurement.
{"formula": "RaCeMn2O5", "space_group": "P4/mmm", "property": "plasma frequency and Fermi velocity", "method": {"name": "r²SCAN+U (U = 1 eV on Ce and 1.7 eV on Mn)", "program": "The DFT code and BoltzTraP2 26.3.1", "known_error": "In our tests on 28 metals, its plasma frequencies missed the measured ones by 13% in the median and were mostly too high, most of all in the magnets Fe and FeSn, at 1.7 and 2.6 times the measured."}, "notes": ["BoltzTraP2 interpolated the bands from 720 irreducible k-points. The sums over the Fermi surface are at 300 K, without spin–orbit coupling, averaged over magnetic domains. The plasma frequency is Drude's, unscreened. All electrons are taken to have one mean free path λ, which isn't calculated. Correlations that make electrons heavier are left out.", "These figures depend on the U, and this method can leave a real Mott insulator metallic.", "These are the figures of the magnetic order that is given, and can change much with that order.", "Where Ce's 4f states lie at the Fermi level, their correlation can make the real velocity and plasma frequency far lower.", "The remaining notes are on the crystal's structure and ground state.", "Nearly all the compounds of Ra from which the hull is built are copies of like elements' compounds, so a missing competing phase is likelier than usual.", "r²SCAN+U can choose the wrong magnetic order, or give one to a crystal that really has none."], "caution": "Some of these results are doubtful; see the notes after them.", "structure": {"cell": {"a": 4.029, "c": 7.764}, "sites": [["Ra", "1a", 0, 0, 0], ["Ce", "1b", 0, 0, 0.5], ["Mn", "2h", 0.5, 0.5, 0.2631], ["O", "1c", 0.5, 0.5, 0], ["O", "4i", 0, 0.5, 0.3123]], "relaxed_in": "r²SCAN+U (U = 1 eV on Ce and 1.7 eV on Mn)", "starting_structure": "a guess, made by putting other elements into another crystal's structure, with its cell estimated from like compounds, by learned potentials and a fit to DFT's volumes"}, "values": {"plasma_frequency_eV": 2.07, "rms_fermi_velocity_1e5_m_per_s": 2.42, "resistivity_times_mean_free_path_1e-16_ohm_m2": 41.8, "lowest_plasma_frequency_eV": 0.04, "highest_plasma_frequency_eV": 2.54, "resistivity_times_mean_free_path_along_best_axis_1e-16_ohm_m2": 27.9, "resistivity_times_mean_free_path_along_worst_axis_1e-16_ohm_m2": null, "spin_polarisation_of_current_percent": -27}, "ground_state": {"method": "r²SCAN+U", "program": "dft", "energy_above_hull_meV_per_atom": 0, "magnetic_order": "ferrimagnetic", "kind_of_order_is_decided_in_this_method": false}, "notes_on_the_results": {"notes": ["The plasma frequency is 2.54 eV in the ab plane and 0.04 along c, with a root mean square of 2.07.", "The resistivity times λ is 27.9 × 10⁻¹⁶ Ω m² in the ab plane and 13000 along c, with a harmonic mean of 41.8. A product of over 999 isn't given as a value, since it is only rough, and the k-mesh's noise can make it far too low.", "The mean plasma frequency is 1.25 eV for the majority spin and 1.65 eV for the minority spin, which add in squares. In these sums the two spins have 0.36 and 0.04 states per eV and atom, with root-mean-square velocities of 1.53 and 6.34 × 10⁵ m/s. With one relaxation time, the current's spin polarisation is 27%, in favour of the minority spin.", "A plasma frequency under 0.2 eV may be mostly the k-mesh's noise.", "The remaining notes are on the crystal's structure and ground state.", "The magnetic order is undecided, since most of the net moment is that of Ce spins, alone or in chains or layers, on which the other spins' couplings largely cancel, and no order was obtained that differs only in that these alternate.", "The crystal comes out as a metal with its U, which suits insulators: a U favours moments, and an order of charges or orbitals that would open a gap can be missed."]}, "run_times": {"this_property": ["r²SCAN+U single point with band energies, 5 runs (9 atoms, 700 k-points, spin-polarised): from 72 s (bands at 720 k-points) to 2.2 min (bands at 320 k-points) on 16 vCPUs, summing to 8.5 min.", "BoltzTraP2, band interpolation and Boltzmann transport, 3 runs (9 atoms, 3 bands): from 3 s (117 irreducible k-points) to 7 s (720 irreducible k-points) on 4 vCPUs (AMD EPYC), summing to 13 s.", "Together these used 2.3 vCPU-hours."]}}